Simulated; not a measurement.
{"formula": "Ca3LaTe4", "space_group": "I4/mmm", "property": "electric field gradients and quadrupole couplings", "method": {"name": "r²SCAN+rVV10", "program": "dft", "known_error": "In our tests on 74 crystals, 83 quadrupole couplings of various elements lay typically 10% from the measured ones, and within 25% four times in five, though small ones can be far off."}, "notes": ["The gradients are for atoms at rest. Vzz is the tensor's principal value of largest size. A coupling is the size of eQVzz/h, for the isotope's tabulated quadrupole moment Q (Stone, IAEA, INDC(NDS)-0833, 2021). A site's number counts its element's sites in the structure's order.", "Spin–orbit coupling is left out, which can move the gradients at and beside Te. In our tests it moved some heavy elements' by next to nothing, and Bi's in Bi₂Se₃ by over half."], "values": {"sites": {"Ca1": {"Vzz_1e21_V_per_m2": -0.4, "asymmetry": 0.0, "isotope": "43Ca", "quadrupole_coupling_size_MHz": 0.39, "highest_NQR_line_MHz": 0.084}, "Ca2": {"Vzz_1e21_V_per_m2": 0.13, "asymmetry": 0.0, "isotope": "43Ca", "quadrupole_coupling_size_MHz": 0.131, "highest_NQR_line_MHz": 0.028}, "La": {"Vzz_1e21_V_per_m2": 1.82, "asymmetry": 0.0, "Vzz_axis": "along c (towards a neighbouring Te)", "isotope": "139La", "quadrupole_coupling_size_MHz": 9.08, "highest_NQR_line_MHz": 1.95}, "Te1": {"Vzz_1e21_V_per_m2": -4.07, "asymmetry": 0.19}, "Te2": {"Vzz_1e21_V_per_m2": -1.73, "asymmetry": 0.0}}}, "structure": {"cell": {"a": 6.372, "c": 12.751}, "sites": [["Ca", "2a", 0, 0, 0], ["Ca", "4d", 0, 0.5, 0.25], ["La", "2b", 0, 0, 0.5], ["Te", "4c", 0, 0.5, 0], ["Te", "4e", 0, 0, 0.2462]], "relaxed_in": "r²SCAN+rVV10", "starting_structure": "a calculated one from the Alexandria database"}, "ground_state": {"method": "r²SCAN+rVV10", "program": "dft", "energy_above_hull_meV_per_atom": 36, "magnetic_order": "none"}, "notes_on_the_results": {"notes": ["At Ca1, Ca2, Te1 and Te2, a coarser mesh of k-points may change the gradient by up to a quarter, or by 0.04 × 10²¹ V/m² where it is small."]}, "run_times": {"this_property": ["r²SCAN+rVV10 single point with electric field gradients, 2 runs (8 atoms): 11 s (1,600 k-points) and 11 s (800 k-points) on 16 vCPUs (AMD EPYC)."]}}